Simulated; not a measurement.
{"formula": "BiCuF6", "space_group": "R-3", "property": "Bader charges", "method": {"name": "r²SCAN+U (U = 3 eV on Cu), with Bader's analysis of the density", "program": "our DFT code", "known_error": "In our tests on over 100 crystals, our DFT code's and VASP's mean charges of an element differed by 0.01 e in the median, and by about 0.3 e at most, in perchlorates, where our DFT code's match a calculation with all the electrons."}, "notes": ["A Bader charge is not an oxidation state: in a salt it's usually smaller, and in an alloy it also counts how the atoms share the space.", "Our own script averages the atoms' charges, and gives any maximum of the density on a bond between two like atoms of a non-metal or metalloid to those atoms.", "The values leave out spin–orbit coupling.", "The remaining notes are on the crystal's structure and ground state.", "In our tests on five chlorides and bromides, the gap in r²SCAN with a U was up to 1.5 eV too narrow. We have tested no fluoride, whose gap may be several eV too narrow.", "r²SCAN+U can choose the wrong magnetic order, or give one to a crystal that really has none.", "Where Cu is beyond divalent, the gap and the moments can be false: r²SCAN with a U gave both to LaCuO₃, whose films are paramagnetic metals (Wang et al., arXiv:2504.07369, 2025)."], "caution": "The crystal's structure or ground state is in some doubt; see the notes after the results.", "structure": {"cell": {"a": 5.221, "c": 14.46}, "sites": [["Bi", "3a", 0, 0, 0], ["Cu", "3b", 0, 0, 0.5], ["F", "18f", 0.0372, 0.3744, 0.2431]], "relaxed_in": "r²SCAN+U (U = 3 eV on Cu)", "starting_structure": "a calculated one, made by putting other elements into a structure from the Materials Project or the Crystallography Open Database and relaxing it with the learned potential PET-OMat"}, "values": {"mean_charges_e": {"Bi": 2.36, "Cu": 1.77, "F": -0.69}, "mean_basin_volumes_Å3": {"Bi": 17.1, "Cu": 7.1, "F": 14.9}}, "ground_state": {"method": "r²SCAN+U", "program": "our DFT code", "energy_above_hull_meV_per_atom": 33, "magnetic_order": "antiferromagnetic"}, "notes_on_the_results": {"notes": ["The remaining notes are on the crystal's structure and ground state.", "In its magnetic order, a distortion strains the crystal by up to 0.2%, which is averaged out in the structure that is given."]}, "run_times": {"this_property": ["Our DFT code, r²SCAN+U single point with Bader charges (16 atoms, 168 k-points, spin-polarised): 35 s on 16 vCPUs (AMD EPYC)."]}}